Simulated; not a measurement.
{"formula": "RbCoCrTe3", "space_group": "P2_1/m", "property": "relaxed structure and formation energy", "method": {"name": "r²SCAN+rVV10", "program": "dft"}, "notes": ["A learned potential took the relaxation's first steps, and DFT finished it. No distortion of lower symmetry was looked for, except any that an order of spins or orbitals brings, so the crystal may be unstable against one.", "The values with spin–orbit coupling rest on a further run, with no atom moved and the spins started along c. All the others leave it out.", "The hull is built from a list of measured and predicted phases of these elements, in the same method. Most of those were relaxed by a learned potential and then loosely by DFT, which in a few left the potential's cell as it was.", "In our tests the cohesive energies of 22 transition metals missed by 0.4 eV per atom on average, and a compound carries its elements' errors in proportion.", "The states at the Fermi level are averaged over about 0.1 eV.", "A label such as Te1 counts that element's sites, in the structure's order.", "Our list of phases has no other structure of this formula, so none was compared.", "r²SCAN+rVV10 can give a metal moments that are too large, or that the real one lacks, and can choose the wrong order.", "r²SCAN puts the magnetic metals Cr, Fe and Co too low in energy beside many of their compounds, so this crystal's energy above the hull may be too high."], "caution": "Some of these results are doubtful; see the notes after them.", "values": {"formation_energy_eV_per_atom": -0.537, "energy_above_hull_meV_per_atom": 40, "cohesive_energy_eV_per_atom": 3.38, "band_gap_eV": 0.0, "states_at_fermi_level_per_eV_per_atom": 0.27, "unenhanced_sommerfeld_coefficient_mJ_per_K2_per_mol_of_atoms": 0.64, "density_g_per_cm3": 5.47, "volume_Å3_per_atom": 29.31, "magnetic_order": "ferrimagnetic", "kind_of_order_is_decided_in_this_method": false, "net_moment_μB_per_formula_unit": 0.45, "formation_energy_with_spin_orbit_eV_per_atom": -0.533, "band_gap_with_spin_orbit_eV": 0.0, "states_at_fermi_level_with_spin_orbit_per_eV_per_atom": 0.3, "dimensions_of_bonding": 3, "is_polar": false, "nearest_neighbours_Å": {"Co–Co": 2.56, "Co–Te": 2.59, "Cr–Te": 2.74, "Rb–Te": 3.6}, "neighbours": {"Rb": "7 Te at 3.60 to 3.76 Å", "Co": "2 Co at 2.56 Å and 4 Te (1 at 2.59, 2 at 2.60 and 1 at 2.63 Å) [CoTe₄ tetrahedron, angles 100 to 121°]", "Cr": "6 Te (3 at 2.74 and 3 at 2.76 Å) [CrTe₆ octahedron, angles 85 to 96°]", "Te1": "3 Cr at 2.74 Å and 2 Rb at 3.60 Å", "Te2": "3 Co (2 at 2.60 and 1 at 2.63 Å), 1 Cr at 2.76 Å and 2 Rb at 3.66 Å", "Te3": "1 Co at 2.59 Å, 2 Cr at 2.76 Å and 3 Rb (2 at 3.63 and 1 at 3.76 Å)"}, "shortest_distances_of_other_pairs_Å": {"Co–Cr": 3.42, "Rb–Rb": 3.98, "Cr–Cr": 3.98}, "lowest_mixture_of_other_formulas": [{"formula": "RbCrTe2", "space_group": "R3m", "share_of_atoms": 0.667, "formation_energy_eV_per_atom": -0.793, "structure_is_by_analogy": true}, {"formula": "CoTe2", "space_group": "Pnnm", "share_of_atoms": 0.25, "formation_energy_eV_per_atom": -0.192, "structure_is_from": "the Materials Project"}, {"formula": "Co", "share_of_atoms": 0.083}], "energy_above_that_mixture_meV_per_atom": 40}, "structure": {"cell": {"a": 9.527, "b": 3.979, "c": 10.66, "beta": 119.49}, "sites": [["Rb", "2e", 0.0249, 0.25, 0.2446], ["Co", "2e", 0.5073, 0.25, 0.5784], ["Cr", "2e", 0.481, 0.25, 0.1553], ["Te", "2e", 0.3311, 0.25, 0.8607], ["Te", "2e", 0.6823, 0.25, 0.4503], ["Te", "2e", 0.7217, 0.25, 0.8494]], "relaxed_in": "r²SCAN+rVV10", "before_relaxation": {"source": "a calculated one from the Open Quantum Materials Database", "space_group": "P2_1/m", "cell": {"a": 9.564, "b": 3.957, "c": 10.394, "beta": 116.89}, "sites": [["Rb", "2e", 0.0232, 0.25, 0.256], ["Co", "2e", 0.5146, 0.25, 0.5935], ["Cr", "2e", 0.4784, 0.25, 0.1649], ["Te", "2e", 0.3409, 0.25, 0.8668], ["Te", "2e", 0.6712, 0.25, 0.4505], ["Te", "2e", 0.7248, 0.25, 0.8515]]}}, "notes_on_the_results": {"notes": ["Through its 4 Te, Co shares edges with 2 Co and 2 Cr, and corners with 2 Co (Co–Te–Co 100°) and 1 Cr. Through its 6 Te, Cr shares edges with 2 Co and 4 Cr, and a corner with 1 Co. That count leaves out Rb.", "The formation energy is relative to bcc Rb, ferromagnetic fcc Co (lower in r²SCAN+rVV10 than its usual form), antiferromagnetic bcc Cr and trigonal Te.", "The magnetic order is undecided, since the lowest states are too close to rank with confidence.", "Its electrons could fill whole bands, but these overlap the next by at least 0.93 eV."], "on_the_method": {"known_error": "On compounds with a large volume per atom in our tests, it missed measured formation enthalpies by 0.06 eV per atom and volumes by 1.7% on average. Its competing phases and elements may have used any of our builds. Put on one zero, their energies agreed within 0.13 meV per atom in nine of ten, but about one magnetic run in fifty ended in another state."}}, "run_times": {"relaxation_and_ground_state": ["The learned potential PET-OMat, first guess at the structure, which DFT may not use (12 atoms): 12 s on 4 vCPUs (AMD EPYC).", "r²SCAN+rVV10 single point (12 atoms, 32 k-points, spin-polarised): 28 s on 4 vCPUs (Intel Xeon).", "r²SCAN+rVV10 single point, 36 runs (spin-polarised): from 13 s (12 atoms, 120 k-points, light settings) to 2.2 min (24 atoms, 168 k-points) on 16 vCPUs (Intel Xeon), summing to 28 min.", "r²SCAN+rVV10 relaxation, 7 runs (spin-polarised): from 48 s (24 atoms, 64 k-points, 6 steps) to 2.3 min (12 atoms, 270 k-points, 5 steps) on 16 vCPUs, summing to 10 min.", "r²SCAN+rVV10 single point with band energies (12 atoms, 336 k-points, bands at 197 k-points, spin-polarised): 72 s on 16 vCPUs (Intel Xeon).", "r²SCAN+rVV10 single point with density of states (12 atoms, 70 k-points, 560-point k-mesh for the density of states, spin-polarised): 55 s on 16 vCPUs (Intel Xeon).", "r²SCAN+rVV10+SOC single point with density of states (12 atoms, 70 k-points, 560-point k-mesh for the density of states): 1.9 min on 16 vCPUs (Intel Xeon).", "Together these used 11 vCPU-hours."]}}